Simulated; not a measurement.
{"formula": "Cu2HgGeSe2S2", "space_group": "Fmm2", "property": "spin–orbit splittings at the band edges", "method": {"name": "r²SCAN with spin–orbit coupling", "program": "dft", "known_error": "In our tests on 11 semiconductors with no atom heavier than tellurium, r²SCAN's split-off energies were typically 5% under the measured ones (in Carrier and Wei, arXiv:cond-mat/0403409), while its gaps are usually too narrow, and its spin splittings have had only one test against measurement (Sakano et al., arXiv:1205.3005)."}, "notes": ["The bands, and so the gap, were made self-consistent with spin–orbit coupling, with no atom moved.", "Coordinates of k are in the reciprocal axes of the conventional cell.", "The remaining notes are on the crystal's structure and ground state.", "r²SCAN puts Cu's and Ag's filled d levels too high, so such a compound's gap is typically 0.6 to 1.1 eV too narrow, and can close."], "caution": "Some of these results are doubtful; see the notes after them.", "values": {"r²SCAN_gap_without_the_coupling_eV": 0.22, "r²SCAN_gap_with_the_coupling_eV": 0.19, "valence_top_at": "near k = (0.04, 0, 0)", "conduction_bottom_at": "near k = (0.01, 0, 0)", "valence_spin_splitting_meV": 37, "conduction_spin_splitting_meV": 16, "conduction_spin_splitting_coefficient_α_eV_Å": 0.73}, "structure": {"cell": {"a": 7.966, "b": 8.006, "c": 10.794}, "sites": [["Cu", "8b", 0.25, 0.25, 0], ["Hg", "4a", 0, 0, 0.2334], ["Ge", "4a", 0, 0, 0.7306], ["Se", "8c", 0, 0.2288, 0.8725], ["S", "8d", 0.2246, 0, 0.6008]], "relaxed_in": "r²SCAN", "starting_structure": "a calculated one from the Open Quantum Materials Database"}, "ground_state": {"method": "r²SCAN", "program": "dft", "energy_above_hull_meV_per_atom": 23, "magnetic_order": "none"}, "notes_on_the_results": {"notes": ["r²SCAN's gap with the coupling, 0.19 eV, is well under HSE06's with spin–orbit coupling, 0.80, which can make the spin splittings many times too large.", "Without the coupling, neither edge is a threefold level that lies clear of the other bands, so no split-off energy is given.", "Spins at the valence edge: the band's two branches lie 37 meV apart. The edge lies 0.033 Å⁻¹ from Γ, where time reversal makes them meet, and 21 meV higher than the band there. The mean of the two branches is higher at the edge too, and without the coupling the edge already lies 0.05 Å⁻¹ from Γ. So it has been moved by something besides the splitting, and no linear coefficient describes it. Close to Γ the band's branches part by 2αk, with α of 0.79 eV Å along [1 0 0], 0.62 along [0 1 0], and next to nothing at right angles to both, which doesn't count as the edge's.", "Spins at the conduction edge: the band's two branches lie 16 meV apart. The edge lies 0.012 Å⁻¹ from Γ, where time reversal makes them meet, and 2.3 meV lower than the band there. Near Γ they part by 2αk, with a linear coefficient α of 0.73 eV Å across [0 0 1] and next to nothing along it. The spins circle round the point at right angles to k, in Rashba's pattern. Their component along any one axis makes up at most 51% of their squared length, with each direction of k weighted by its splitting squared. Rashba's pattern makes up 100% of the spins' squared length, with the same weights."]}, "run_times": {"this_property": ["r²SCAN+SOC single point with band energies (8 atoms, 96 k-points, with a search for the band edges over many further k-points): 36 s on 16 vCPUs (AMD EPYC)."]}}